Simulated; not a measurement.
{"formula": "HgCd7Te8", "space_group": "F-43m", "property": "barrier to an ion's migration", "of": {"ion": "Cd", "charge": 2, "mechanism": "vacancy", "path": "the easiest"}, "method": {"name": "r²SCAN+rVV10 in a supercell, on paths from nudged elastic bands in the learned potential PET-MAD", "program": "The DFT code, with UPET 0.3.1 and ASE 3.30 for the paths", "known_error": "For doubly charged ions in crystals without moments we have compared only four barriers with measurements, which plain r²SCAN missed by 0.1 to 0.3 eV, three of them too low."}, "notes": ["The barrier is the least energy, above the lowest form of one isolated vacancy, at which the hops that were found join into an endless path. The energy to make the vacancy, its binding to other defects, and zero-point motion are left out.", "The supercell has 64 atoms and repeats every 13.0 Å, with the crystal's lattice held. The vacancy is made by removing Cd²⁺, against a uniform background charge, so no polaron goes with it.", "The potential's own values and the size corrections come from structures that the learned potential PET-MAD relaxed and DFT didn't. The potential was trained on r²SCAN, and has no notion of charge.", "Each energy has its own size correction, for the strain between the defect and its periodic copies, which the potential finds in a cell of 256 atoms. By a sum over point charges, the charge's interaction with its copies makes the barrier too high by about 0.5 eV divided by the static permittivity, which wasn't calculated.", "An element's sites are numbered in the order in which the structure lists them.", "Fixed settings of the search for hops, unless a run says otherwise: BFGS relaxes the defect's forms to 0.015 eV/Å or for 150 steps, whichever comes first. A band starts with 5 to 9 images between its ends, and has springs of 1 eV/Å² and the improved tangent. FIRE moves it to 0.3 eV/Å or for 25 steps, and then, with its top image climbing and looser limits for the others, to 0.04 eV/Å or for 80 steps. A band that passes a resting place is split there. A top image that hasn't settled is then moved on its own, by BFGS. A hop is given up if its ends relax to other places, if over 0.12 eV/Å is left on its top image, or if an atom jumps over 2.2 Å between images. In a larger cell BFGS relaxes each form and saddle to 0.01 eV/Å or for 110 steps, with a saddle kept from moving along its band. Any band still running 120 minutes into the search is stopped, and so is any relaxation at 180 minutes.", "Fixed settings of DFT's correction of a hop: it takes up to 10 quasi-Newton steps, which start from the potential's force constants and move no atom over 0.2 Å. They end once the next is predicted to change the energy by under 0.02 eV, or 0.06 after the last that is allowed, and that change is added. A saddle whose first forces reach 0.15 eV/Å (rms) is also tested by a step off it, if any step is left.", "The values leave out spin–orbit coupling.", "The remaining notes are on the crystal's structure and ground state.", "Without spin–orbit coupling, a narrow gap in r²SCAN+rVV10 of a compound of Sb, Te, Hg or Tl can be too wide as well as too narrow.", "With spin–orbit coupling a gap in r²SCAN+rVV10 is usually too narrow, so it needn't be nearer the real one than the gap without."], "caution": "Some of these results are doubtful; see the notes after them.", "structure": {"cell": {"a": 13.037}, "sites": [["Hg", "4a", 0, 0, 0], ["Cd", "4b", 0.5, 0.5, 0.5], ["Cd", "24g", 0.0003, 0.25, 0.25], ["Te", "16e", 0.375, 0.375, 0.375], ["Te", "16e", 0.8747, 0.8747, 0.8747]], "relaxed_in": "r²SCAN+rVV10", "starting_structure": "an ordered model of a disordered alloy, made by putting other elements into a structure from the Materials Project or the Crystallography Open Database and relaxing it with the learned potential PET-OMat"}, "values": {"barrier_eV": 1.01, "path_crosses_the_crystal": "in all three directions", "hops_calculated_in_DFT": [{"between": "Cd2 and Cd2", "length_Å": 4.6, "direction": "along ⟨110⟩", "saddle_above_the_lowest_form_eV": 0.95}, {"between": "Cd2 and Cd1", "length_Å": 4.61, "direction": "along ⟨110⟩", "saddle_above_the_lowest_form_eV": 1.01}, {"between": "Cd2 and Cd2", "length_Å": 4.61, "direction": "along ⟨110⟩", "saddle_above_the_lowest_form_eV": 1.03}], "energy_above_the_lowest_form_eV": {"Cd2": 0.0, "Cd1": 0.06}, "neighbours_of_the_moving_ion": {"at_the_limiting_saddle": "3 Te at 2.72 to 3.02 Å, 2 more Te at 3.27 Å and 2 Cd at 3.65 Å", "nearest_other_atom_there": "Te at 4.21 Å", "nearest_Te_there_had_they_not_moved": "2.35 to 3.22 Å", "nearest_Te_when_it_is_on_its_lattice_site": "4 at 2.82 Å"}, "size_correction_in_the_barrier_eV": -0.02, "by_the_learned_potential_alone": {"barrier_eV": 1.02, "energies_along_the_limiting_hop_without_size_correction_eV": [0.0, 0.07, 0.22, 0.46, 0.78, 0.99, 1.03, 0.92, 0.56, 0.22, 0.08], "limiting_hop_bows_by_Å": 0.8}}, "ground_state": {"method": "r²SCAN+rVV10", "program": "dft", "energy_above_hull_meV_per_atom": 2, "magnetic_order": "none"}, "notes_on_the_results": {"notes": ["As the potential relaxes it, without DFT, the vacancy is lowest at Cd2. It is 0.08 eV higher at Cd1.", "For the lowest vacancy and the other form, DFT's energy is that of a structure which the potential relaxed and DFT didn't, since DFT's forces on it were already small.", "On the potential's vacancy and saddle, r²SCAN+rVV10 found forces of 0.05 eV/Å (rms). Relaxing the saddle in r²SCAN+rVV10 moved atoms by up to 0.20 Å. That took 1 step for the saddle.", "In the supercell the potential has 1.03 eV for the saddle that limits its own easiest path, and on the same structures, with no atom moved, a second potential, PET-OMat, has 0.96 eV.", "The search follows a limited number of forms and hops, and can miss a lower path. Of 6 candidate hops, 4 were followed to a saddle.", "The remaining notes are on the crystal's structure and ground state.", "The ground state's band edges weren't searched for again with spin–orbit coupling, so its gap with that may be too wide."]}, "run_times": {"this_property": ["The learned potential PET-MAD, relaxations and nudged elastic bands for a vacancy's hops (63 atoms, at least 4 paths, minima and saddles relaxed again with 255 atoms): 2.7 min on 16 vCPUs (AMD EPYC).", "The learned potential PET-MAD, finite-difference Hessian to precondition DFT's steps, 5 runs (63 atoms): 38 to 42 s each on 4 vCPUs (AMD EPYC), summing to 3.3 min.", "r²SCAN+rVV10 single point, 7 runs (63 atoms, 4 k-points, charged cell): 28 to 66 s each on 16 vCPUs, summing to 5.3 min.", "r²SCAN+rVV10 single point (63 atoms, 4 k-points, charged cell): 48 s on 4 vCPUs (AMD EPYC).", "Together these used 2.4 vCPU-hours."]}}